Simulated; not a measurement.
{"formula": "LiBC", "space_group": "P6_3/mmc", "property": "large polarons", "method": {"name": "r²SCAN, by Fröhlich's model and Feynman's solution of it, from the band masses, the Born charges and the vibrations at Γ", "program": "dft", "known_error": "In our tests on six simple semiconductors and halides, the electrons' coupling lay within 20% of the value that follows from measurements in five (listed by Devreese, arXiv:cond-mat/0004497) and was half of it in CuCl (whose measured phonon we took from memory), and holes, edges of d or f bands and compounds of Pb, Bi or Po weren't tested."}, "notes": ["Masses are in electron masses, at the polar phonons' energy from each band edge, and α is the Fröhlich coupling. The model leaves out short-range forces, which can trap a carrier whatever its α."], "caution": "Some of these results are doubtful; see the notes after them.", "values": {"electron_frohlich_coupling": 0.268, "electron_polaron_binding_meV": 22, "electron_polaron_mass_m_e": null, "hole_frohlich_coupling": 0.465, "hole_polaron_binding_meV": 37, "hole_polaron_mass_m_e": 0.72, "mean_longitudinal_polar_phonon_meV": 82}, "structure": {"cell": {"a": 2.74, "c": 7.003}, "sites": [["Li", "2a", 0, 0, 0], ["B", "2c", "1/3", "2/3", 0.25], ["C", "2d", "1/3", "2/3", 0.75]], "relaxed_in": "r²SCAN", "starting_structure": "a calculated one from the Materials Project"}, "ground_state": {"method": "r²SCAN", "program": "dft", "energy_above_hull_meV_per_atom": 0, "magnetic_order": "none"}, "notes_on_the_results": {"notes": ["ε∞ is 10.11 and ε₀ is 15.1, and 1/ε∞ − 1/ε₀, as a mean over directions, is 0.0339. The longitudinal polar modes that screen most lie between 48 and 158 meV. One mean stands for them only roughly.", "Electrons, at H: the conductivity mass is 0.28, and α uses ⟨√m⟩² = 0.34, over 2 bands. Summed over the polar modes, α is 0.27, and with a mean phonon of 81 meV the length √(ħ/2mω) is 11.7 Å. The polaron is bound by 21.8 meV, and its mass is 0.29. With the band's anisotropy, the coupling adds to the polaron's mass, to first order, as α = 0.31 would in a round band. By direction and band, the masses run from about 0.11 to 1.6 or more, so one mass stands for them only roughly. The conductivity mass and the polaron's mass are unsure, since they depend on how the band is interpolated and averaged between the calculated directions. So the polaron's mass counts as no value.", "Holes, at Γ: the conductivity mass is 0.65, and α uses ⟨√m⟩² = 0.83, over 2 bands. Summed over the polar modes, α is 0.46, and with a mean phonon of 79 meV the length √(ħ/2mω) is 7.6 Å. The polaron is bound by 36.7 meV, and its mass is 0.72. With the band's anisotropy, the coupling adds to the polaron's mass, to first order, as α = 0.59 would in a round band. By direction and band, the masses run from about 0.28 to 14 or more, so one mass stands for them only roughly.", "Each band within 0.12 eV of an edge is calculated out to 0.4 Å⁻¹ from it, and interpolated smoothly between the calculated directions. The conductivity mass is from the carriers' mean squared speed in those bands, by Boltzmann's weights. Their kT is set to two fifths of the phonons' energy, so that a parabolic band's current would be carried at that energy.", "For the coupling and the range of masses, a band is taken as a parabola in each direction, which understates α and the polaron's mass where it flattens further out. Where it doesn't reach the phonons' energy, the parabola is fitted where it comes nearest to that, and is rough. In the coupling, a split-off band counts by its Boltzmann factor at 300 K, or is left out if it's over 0.04 eV away and flat in some direction. A polaron's mass is the conductivity mass times the factor that Feynman's whole solution gives for the ellipsoid that best fits its band.", "With so narrow a calculated gap, ε∞ and a light band's mass can be far off, and the polarons' values with them.", "The remaining notes are on the crystal's structure and ground state.", "At its size, the gap in r²SCAN is typically 20 to 40% too narrow, by our tests, and can be under half the real one."]}, "run_times": {"this_property": ["r²SCAN DFPT Γ-point phonons, permittivity and Born charges with their ground state (6 atoms, 400 k-points, 1,176-point k-mesh for the density and further k-points of its own for the field's response): 60 s on 4 vCPUs (Intel Xeon).", "r²SCAN single point with band energies, 6 runs (6 atoms, 324 k-points): from 2 s (bands at 57 k-points) to 7 s (bands at 14 k-points) on 4 vCPUs (AMD EPYC), summing to 22 s.", "r²SCAN single point with band energies (6 atoms, 324 k-points, bands at 169 k-points): 5 s on 4 vCPUs (Intel Xeon).", "Together these used 5.8 vCPU-minutes."]}}